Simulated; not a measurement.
{"material": "amorphous Zr₂Al₂O₇", "defect": "Hf in place of Zr", "method": "These results are calculated by density functional theory, in the hybrid HSE06 unless a key names another functional. The film is modelled by 6 periodic cells, with no surface, which were chosen from 8 for a low energy and a wide gap. First the learned potential PET-MAD-S 1.6 quenched them from the melt at about 60 K/ps, with springs to keep hot anions from pairing. r²SCAN then aged each by keeping whichever of over 100 local disturbances lowered it, and r²SCAN+rVV10 relaxed it to zero stress. Plain r²SCAN then relaxed its atoms once more. Each site is a random Zr atom of a cell. The film only relaxes about the defect, and isn't melted or annealed with it, so an impurity that was there during growth may be bonded otherwise. Our plane-wave PAW DFT code relaxed each charge at fixed volume and spin, first in r²SCAN (500 eV) from distorted starts and from the neighbouring charges' structures, and then in HSE06 (450 eV) from the best of those, at Γ. Spin–orbit coupling and zero-point motion are left out. Charged cells have Kumagai and Oba's correction, and vertical levels that of Gake et al., both in our own code, with the film's dielectric constants from perturbation theory in r²SCAN, at Γ in one to three of its cells.", "known_error": "In our tests, mostly on vacancies, H and main-group guests in oxides and nitrides, a site's thermodynamic level in HSE06 moved by 0.05 eV in VASP at the same structures (root mean square), by 0.2 in a cell four times as large, and by 0.2 with 60% more starts, which moved a mean of six sites by 0.1. Most hardly moved, and a few by 1 eV or more. Those starts moved HSE06's vertical levels by 0.4 eV, and formation energies in both HSE06 and r²SCAN by 0.2, apart from two sites in Si₃N₄. Where we compared them, HSE06's gaps of such cells lay from about 1.5 eV under measured ones (SiO₂ and AlN) to about 1 over (Nb₂O₅), so whether a level near an edge is in a real film's gap isn't settled.", "check_against_measurements": "In HSE06, eleven vertical levels in amorphous oxides were 0.9 eV from measured absorption, photoemission and detrapping energies (root mean square), which misses our bar of 0.6, though an absorption also has the attraction that these leave out. The error in a change was 1.2 eV, against 2.1 for predicting none. HSE06's thermodynamic levels in two silicate glasses failed against redox potentials in melts: under 80% of pairs were in order, and changes were worse than predicting none. A melt compensates each charge and these cells don't, and the errors follow the defect's charge, by about 1 eV for each unit.", "definitions": "A level is the Fermi level at which two relaxed charges are equal in energy, whatever barrier lies between them. A vertical level keeps the atoms of its first charge, and has no attraction between electron and hole. Each method's edges are its own highest filled and lowest empty levels of the same cell with nothing added. They can be tail states, and they and the film's own traps can lie on the miscoordinated atoms that a fast quench leaves. U is the level at which a charge gains an electron less that at which it loses one. It is given only at sites where every carrier is on or beside the defect, and the spin on the Hf changes in both steps with no bond between anions made or broken, so its mean needn't be the difference of the mean levels. A carrier counts as spread if under about half of it lies in a sphere of 15 atoms' volume. So small a cell can't hold a shallow, hydrogen-like state. A state with no unpaired electron is spin-restricted. Each method has its own state of each charge, which is the lowest that it found, except that one with a spread carrier has to be 0.7 eV lower to count, and one with a carrier trapped elsewhere 0.5 eV. Charges that weren't tried can be lower, as the film itself can trap further carriers. A bond is any contact within 0.45 Å of the covalent radii's sum that no third atom bridges at over 80°. Formation energies have the Fermi level at the method's own valence edge, and exchange atoms with hcp Hf and ω-Zr. They leave out what the glass itself gained, where undoing the defect shows a gain. If the Hf held all the change, its formal valence would be the charge plus 4. An atom's spin or share is that in its Voronoi cell.", "charges_tried": ["+1", "0", "−1"], "site": "2 of 6", "place_angstrom": [1.18, 7.86, 2.78], "bonds_of_the_Zr_that_was_there_in_r2scan": "O at 1.95, O at 2.02, O at 2.04, O at 2.06, O at 2.17 Å", "the_host_cells_atoms_by_number_of_bonds_in_r2scan": {"Al": {"4": 7, "5": 10, "6": 3}, "O": {"2": 1, "3": 44, "4": 24, "5": 1}, "Zr": {"5": 1, "6": 4, "7": 10, "8": 5}}, "structure_before_relaxing_made_from_the_r2scan_host": {"lattice_angstrom": [[10.906, -0.056, -0.169], [-0.057, 10.584, 0.031], [-0.17, 0.031, 10.558]], "positions_angstrom": {"Al1": [3.55, 3.93, 9.39], "Al2": [6.1, 5.06, 1.66], "Al3": [6.37, 8.73, 8.16], "Al4": [2.34, 6.41, 5.36], "Al5": [7.37, 2.56, -0.12], "Al6": [3.26, 8.27, 7.89], "Al7": [9.19, 10.02, 7.3], "Al8": [7.34, 7.09, 10.39], "Al9": [6.21, 3.18, 7.43], "Al10": [3.85, 9.82, 2.45], "Al11": [1.69, 1.82, 9.35], "Al12": [5.55, 7.2, 3.31], "Al13": [10.15, 10.46, 10.35], "Al14": [8.52, 5.2, 7.94], "Al15": [10.39, 1.71, 5.35], "Al16": [9.75, 10.48, 2.83], "Al17": [2.32, 9.44, 0.17], "Al18": [3.51, 9.02, 5.2], "Al19": [0.51, 7.87, 9.12], "Al20": [1.7, 11.08, 6.83], "O21": [8.63, 7.05, 11.61], "O22": [9.28, 9.27, 5.56], "O23": [7.06, 4.76, 7.01], "O24": [3.32, 0.02, 4.25], "O25": [10.43, 8.75, 7.73], "O26": [4.67, 5.93, 2.3], "O27": [8.99, 6.41, 6.73], "O28": [6.18, 1.02, -0.25], "O29": [7.41, 1.8, 1.68], "O30": [6.36, 7.21, 7.3], "O31": [5.49, 0.22, 2.3], "O32": [6.04, 6.27, 0.26], "O33": [1.94, 3.55, 8.69], "O34": [9.99, 4.17, 8.03], "O35": [9.24, 3.93, 2.27], "O36": [2.39, 9.46, 6.8], "O37": [4.09, 9.04, 0.71], "O38": [6.7, 1.2, 4.71], "O39": [6.93, 7.88, 4.49], "O40": [4.21, 8.38, 3.57], "O41": [0.64, 4.02, 0.69], "O42": [9.15, 10.62, 1.08], "O43": [0.5, 9.16, -0.08], "O44": [4.7, 9.33, 8.39], "O45": [0.96, 0.86, 5.25], "O46": [6.14, 3.69, 0.49], "O47": [4.06, 6.75, 8.67], "O48": [0.84, 3.34, 3.15], "O49": [7.54, 2.78, 8.6], "O50": [1.65, 8.02, 4.74], "O51": [10.92, 3.38, 5.59], "O52": [9.26, 1.2, 6.61], "O53": [9.32, 6.59, 4.29], "O54": [0.67, 1.4, 7.9], "O55": [0.88, 6.72, 7.64], "O56": [3.35, 5.02, 0.09], "O57": [2.49, 0.24, 9.57], "O58": [-0.05, 6.53, 10.08], "O59": [3.41, 3.38, 2.35], "O60": [6.54, 8.3, 1.95], "O61": [11.32, 0.77, 2.28], "O62": [11.07, 1.51, 10.19], "O63": [7.11, 5.95, 2.95], "O64": [2.27, 8.2, 9.41], "O65": [4.89, 4.11, 8.3], "O66": [5.38, 5.88, 4.95], "O67": [2.07, 9.42, 2.02], "O68": [2.35, 6.92, 1.37], "O69": [2.64, 5.55, 3.83], "O70": [3.66, 2.33, 10.12], "O71": [8.97, 2.99, 10.47], "O72": [9.2, 0.17, 8.93], "O73": [9.46, 1.5, 3.8], "O74": [3.62, 7.45, 6.23], "O75": [7.02, 8.71, 9.83], "O76": [3.27, 2.56, 4.76], "O77": [5.43, 3.31, 5.74], "O78": [3.28, 1.29, 7.22], "O79": [8.42, 4.11, 4.71], "O80": [0.2, 5.95, 2.46], "O81": [8.19, 5.76, 9.53], "O82": [10.3, 8.76, 2.85], "O83": [5.84, 3.52, 2.98], "O84": [8.05, 9.89, 3.18], "O85": [5.15, 9.82, 5.7], "O86": [5.7, 1.45, 7.48], "O87": [7.44, 9.72, 7.21], "O88": [2.92, 5.02, 6.4], "O89": [0.59, 5.84, 5.43], "O90": [3.26, 0.96, 1.84], "Zr91": [4.24, 4.26, 4.19], "Zr92": [4.08, 6.97, 0.2], "Zr93": [8.42, 7.77, 2.87], "Zr94": [4.92, 5.83, 7.11], "Zr95": [7.63, 2.58, 3.56], "Zr96": [2.12, 1.52, 3.42], "Zr97": [10.49, 2.47, 1.46], "Zr98": [7.51, 5.91, 5.24], "Zr99": [4.69, 1.32, 5.65], "Zr100": [6.97, 10.15, 1.22], "Zr101": [7.13, 9.82, 5.18], "Zr102": [10.48, 7.59, 5.98], "Zr103": [9.57, 2.16, 8.51], "Zr104": [4.47, 0.68, 8.89], "Zr105": [0.96, 4.65, 7.22], "Zr106": [4.93, 2.12, 1.46], "Zr107": [10.36, 4.63, 3.93], "Zr108": [2.13, 4.92, 1.82], "Zr109": [9.77, 5.38, 10.95], "Hf110": [1.18, 7.86, 2.78]}}, "gap_in_hse06_ev": 5.45, "gap_in_r2scan_ev": 4.21, "levels": [{"charges": "+1/0", "above_valence_edge_in_hse06_ev": 0.81, "below_conduction_edge_in_hse06_ev": 4.64, "above_valence_edge_in_r2scan_ev": 0.1, "notes_on_hse06": ["Here a carrier lies mainly on the film's atoms beyond the defect's first neighbours at charge +1, in a trap that the film has anyway or that the defect made."]}, {"charges": "0/−1", "above_valence_edge_in_hse06_ev": 4.79, "below_conduction_edge_in_hse06_ev": 0.65, "above_valence_edge_in_r2scan_ev": 3.91, "notes_on_hse06": ["Here a carrier lies mainly on the film's atoms beyond the defect's first neighbours at charge −1, in a trap that the film has anyway or that the defect made."]}], "states_in_hse06": [{"charge": "+1", "unpaired_electrons": 1, "carriers": "some trapped elsewhere in the film", "lowest_of_the_charges_tried_at_fermi_levels": "below 0.81 eV", "formation_energy_in_r2scan_ev": -0.3, "correction_included_in_hse06_ev": 0.21, "bonds_of_the_added_Hf": "O at 1.97, O at 2.01, O at 2.03, O at 2.05, O at 2.08 Å", "atoms_with_most_spin": [{"atom": "O37", "spin": 0.52, "from_the_added_atom_angstrom": 3.6, "bonds": "Al at 1.91, Al at 1.96, Zr at 2.23 Å"}, {"atom": "O67", "spin": 0.45, "from_the_added_atom_angstrom": 2.1, "bonds": "Al at 1.85, Al at 1.92, Hf at 2.05 Å"}], "other_minima": [{"uncorrected_energy_over_this_in_hse06_ev": 0.48, "unpaired_electrons": 1}], "unpaired_electrons_tried_in_either_method": [1], "starts": {"HSE06": 4, "r²SCAN": 8}, "largest_force_ev_per_angstrom": 0.011, "relaxed_positions_of_atoms_that_moved_over_0.15_angstrom": {"Al11": [1.57, 1.8, 9.24], "O30": [6.29, 7.24, 7.48], "O37": [3.93, 9.01, 0.81], "O50": [1.75, 7.99, 4.64], "O70": [3.83, 2.35, 10.14]}}, {"charge": "0", "unpaired_electrons": 0, "lowest_of_the_charges_tried_at_fermi_levels": "above 0.81 eV and below 4.79 eV", "formation_energy_in_r2scan_ev": -0.19, "bonds_of_the_added_Hf": "O at 1.95, O at 1.98, O at 2.02, O at 2.05, O at 2.15 Å", "unpaired_electrons_tried_in_either_method": [0], "starts": {"HSE06": 1, "r²SCAN": 8}, "largest_force_ev_per_angstrom": 0.038, "relaxed_positions_of_atoms_that_moved_over_0.15_angstrom": {"O50": [1.76, 7.99, 4.64]}}, {"charge": "−1", "unpaired_electrons": 1, "carriers": "some trapped elsewhere in the film", "lowest_of_the_charges_tried_at_fermi_levels": "above 4.79 eV", "formation_energy_in_r2scan_ev": 3.71, "correction_included_in_hse06_ev": 0.02, "bonds_of_the_added_Hf": "O at 1.95, O at 2.00, O at 2.00, O at 2.07, O at 2.15 Å", "atoms_with_most_spin": [{"atom": "Zr100", "spin": 0.42, "from_the_added_atom_angstrom": 5.6, "bonds": "O at 2.07, O at 2.09, O at 2.21, O at 2.29, O at 2.33, O at 2.33, O at 2.49 Å"}, {"atom": "Zr93", "spin": 0.26, "from_the_added_atom_angstrom": 3.7, "bonds": "O at 2.02, O at 2.08, O at 2.15, O at 2.18, O at 2.19, O at 2.23, O at 2.26 Å"}], "unpaired_electrons_tried_in_either_method": [1], "starts": {"HSE06": 2, "r²SCAN": 7}, "largest_force_ev_per_angstrom": 0.023, "relaxed_positions_of_atoms_that_moved_over_0.15_angstrom": {"O21": [8.57, 6.88, 11.62], "O42": [9.24, 10.81, 1.11]}}]}